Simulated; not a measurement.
{"formula": "CsYTiSe4", "space_group": "P2_1/m", "property": "refractive index and optical absorption", "method": {"name": "r²SCAN+rVV10 by independent particles, moved to HSE06's gap, without excitons, local fields, phonons or spin–orbit coupling", "program": "dft", "known_error": "In our tests on 54 crystals with direct gaps over 1.2 eV, it missed the refractive index measured below the gap by 3% on average, while Abbe numbers were about a quarter too high, and absorption near the edge was often only half the measured."}, "notes": ["The onsets share the error of HSE06's gap. In our tests on 150 semiconductors to which it gave 1 to 4 eV, HSE06 missed the measured gap by 0.3 eV on average, and was up to about 1 eV too narrow in ionic ones.", "Coordinates of k are in the reciprocal axes of the conventional cell.", "The remaining notes are on the crystal's structure and ground state.", "The gap in r²SCAN+rVV10 is typically 20 to 30% too narrow, by our tests."], "values": {"refractive_index_at_long_wavelengths": 2.41, "electronic_permittivity": 5.8, "refractive_index_at_589_nm": 2.65, "refractive_index_at_589_nm_by_polarisation": {"perpendicular to the ab plane": 2.53, "along b": 2.67, "along a": 2.73}, "birefringence_at_long_wavelengths": 0.127, "birefringence_at_589_nm": 0.199, "abbe_number": null, "onset_of_direct_absorption_at_1_per_μm_eV": 2.68, "onset_above_band_gap_eV": 0.15, "onset_of_direct_absorption_at_10_per_μm_eV": 2.83, "direct_absorption_at_589_nm_per_μm": 0, "efficiency_of_an_ideal_solar_cell_0.5_μm_thick_by_direct_absorption_percent": 9.1}, "structure": {"cell": {"a": 6.749, "b": 7.034, "c": 9.751, "beta": 109.64}, "sites": [["Cs", "2e", 0.2471, 0.25, 0.4431], ["Y", "2e", 0.2841, 0.25, 0.9557], ["Ti", "2e", 0.7247, 0.25, 0.8358], ["Se", "2e", 0.9285, 0.25, 0.6814], ["Se", "2e", 0.9479, 0.25, 0.0768], ["Se", "4f", 0.4798, 0.5075, 0.801]], "relaxed_in": "r²SCAN+rVV10", "starting_structure": "a calculated one from the Alexandria database"}, "ground_state": {"method": "r²SCAN+rVV10", "program": "dft", "energy_above_hull_meV_per_atom": 42, "magnetic_order": "none"}, "notes_on_the_results": {"notes": ["Every transition is moved up by 0.54 eV, which makes the least direct gap 2.55 eV, as in HSE06. That is also its band gap, to within 0.02 eV.", "The transition across r²SCAN+rVV10's least direct gap, at a point near k = (0.36, 0, −0.03), is forbidden or nearly so: its Kane energy 2|p|²/m is under 0.01 eV. The first transition at that point whose mean Kane energy is 1 eV or more lies 1.54 eV higher.", "Some polarisation reaches 1 per μm at 2.64 eV, and at 2.92 eV all of them do, a spread of 0.28 eV. The first polarisation lies along b and the last at 43° from c, 90° apart.", "Up to 10 eV, the mean ε₂, smoothed by 0.1 eV, has peaks of 7.7 at 4.2 eV and 5.8 at 6.3 eV.", "The mean index rises by 0.2952 from 656 to 486 nm, for an Abbe number of 5.6, which doesn't count, since the crystal absorbs at or near those wavelengths.", "Sunlight (AM1.5G) offers 5.9 mA/cm² above the band gap of 2.53 eV, of which a film 500 nm thick on a mirror, with no reflection at its front, absorbs 4.4. With only the radiative loss of a perfect absorber with that gap, a film's efficiency would be 9.1%."]}, "run_times": {"this_property": ["HSE06 single point with band energies (14 atoms, 24 k-points, bands at 6 k-points): 40 s on 16 vCPUs (Intel Xeon).", "r²SCAN+rVV10 single point with independent-particle optics (14 atoms, 36 k-points, 192 bands, k·p interpolation between the k-points): 2.5 min on 4 vCPUs (Intel Xeon).", "r²SCAN+rVV10 single point with independent-particle optics (14 atoms, 36 k-points, 1 k-point for the optics, 48 empty bands): 71 s on 4 vCPUs (Intel Xeon).", "Together these used 25 vCPU-minutes."]}}